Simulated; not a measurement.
{"material": "V₃Rh on CdZnTe₂(110)", "family": "metallic compounds on III–V and II–VI semiconductors", "design": {"semiconductor": "CdZnTe2", "face": "(110)", "contact": "V3Rh"}, "name": "V₃Rh on CdZnTe₂(110)", "semiconductor": "CdZnTe2", "semiconductor_face": "(110)", "contact": "V3Rh", "contact_structure": "relaxed from COD 1538188", "contact_space_group": "Pm-3n", "spin": "none, so any magnetic order is left out", "terminating_element": null, "segregated_element": null, "method": "Periodic cells of alternating semiconductor and contact, each with two interfaces and its own orientation of the contact, which takes the strain. The learned potential PET-MAD chose each cell's endings and arrangement. Our DFT code then relaxed all but the semiconductor's middle in r²SCAN (PAW, 480 eV). A barrier joins r²SCAN's Fermi level to the bulk's HSE06 band edges through the electrostatic potential in that middle, with spin–orbit coupling in the valence edge. It and the interface energy are means of the cell's two interfaces. The interface energy is against the bulk semiconductor and the strained contact, whose strain energy is the learned potential's, at the chemical potentials given, which are in the middle of any range that is left free, and against the pure element for any added atoms. That with no reservoir has each cell at the potentials that favour it least, of those that the two crystals allow with the difference between the two mixed elements held as given. A relaxation has settled once its forces are under 0.12 eV/Å and the next step promises under 0.03 eV, or once they are under 0.35 eV/Å and two steps have gained under 0.03 eV.", "check_against_measurements": {"summary": "This method failed its comparison with measurements on such contacts. Against 47 published barriers of cleanly laid contacts on III–V crystals, nearly all pure metals and two on an antimony-covered face, it was 0.30 eV off (root mean square), and 0.19 eV too low on average. The difference between two contacts on one crystal was 0.22 eV off, which is worse than the 0.17 eV of predicting none, though the difference between two semiconductors under one metal did beat that. These compounds, the ordered alloys and interface energies are unchecked. So these values are this method's, and aren't known to be a real contact's.", "properties": {}}, "notes": ["with one cell, the barrier is that of the arrangement found, and another search could give a different one", "every interface is clean and at 0 K; the search lets the outer 3 to 4 Å of each crystal mix, which for a reactive metal can take up most or all of the contact, as that may be only 11 Å thick", "the search is short and can miss the lowest arrangement, and the barriers have no image lowering or band bending", "the k-mesh is shifted to leave out the zone's centre, so states at a band's very edge aren't sampled; a negative barrier means that the Fermi level lies in the band, and its size is rough", "VASP supplied the band edges' small steps from the k-mesh to the true extrema, and the spin–orbit shift", "the two mixed elements' chemical potentials differ as the energies of formation of CdTe and ZnTe do, or as nearly as the contact allows", "CdZnTe₂ is an ordered crystal, which stands for the alloy with equal parts", "a parent compound's calculated gap is 0.2 to 0.4 eV too narrow, so this crystal's is probably narrower than the real alloy's", "the comparison with measurements above has no II–VI crystal; in a separate one, electron barriers on ZnS, ZnTe and CdTe were nearly 0.4 eV too low"], "electron_barrier_eV": 0.34, "hole_barrier_eV": 1.13, "hse06_band_gap_eV": 1.48, "interface_energy_J_per_m2": 1.56, "interface_energy_with_no_reservoir_J_per_m2": 1.84, "values_are": "means over the cells", "cells_without_a_result": 0, "barrier_standard_error_eV": 0.14, "barrier_standard_error_is": "from the 0.14 eV by which such a contact's cells usually scatter", "chemical_potentials_against_the_elements_eV": {"Cd": -0.56, "Zn": -0.56, "Te": -0.56, "V": -0.24, "Rh": -0.73}, "cells": [{"contact_face": "(100)", "contact_strains_percent": [-0.2, -5.0], "area_angstrom2": 85.5, "formula": "Cd18Rh29Te41V79Zn21", "electron_barrier_eV": 0.34, "hole_barrier_eV": 1.13, "interface_energy_J_per_m2": 1.56, "rough_electron_barriers_at_the_semiconductors_upper_and_lower_faces_from_the_field_in_its_middle_eV": [0.23, 0.46], "k_mesh": [4, 2, 1], "largest_force_eV_per_angstrom": 0.095, "relaxation_settled": true, "thickest_mixed_layer_angstrom": 0.0, "contact_atoms": 108, "contact_atoms_over_3.6_angstrom_from_the_semiconductors": 77, "structure_from_the_learned_potential": {"lattice_angstrom": [[0.0, 6.376, 0.0], [-13.403, 0.0, 0.0], [0.327, -0.987, 45.869]], "species": ["Rh", "V", "Rh", "Rh", "V", "V", "V", "V", "V", "V", "Rh", "V", "V", "V", "V", "V", "V", "Rh", "V", "Rh", "V", "Rh", "V", "V", "V", "V", "Rh", "V", "Rh", "Zn", "Zn", "Te", "Zn", "Te", "Te", "Te", "Te", "Te", "Te", "Cd", "Cd", "Cd", "Zn", "Te", "Zn", "Te", "Zn", "Te", "Te", "Cd", "Te", "Cd", "Te", "Cd", "Zn", "Te", "Zn", "Te", "Zn", "Te", "Te", "Cd", "Te", "Cd", "Te", "Cd", "Zn", "Te", "Zn", "Te", "Zn", "Te", "Te", "Cd", "Te", "Cd", "Te", "Cd", "Zn", "Te", "Zn", "Te", "Zn", "Te", "Te", "Cd", "Te", "Cd", "Te", "Cd", "Te", "Zn", "Zn", "Zn", "Te", "Te", "Te", "Cd", "Cd", "Cd", "Te", "Te", "Te", "Zn", "Te", "Te", "Zn", "Zn", "Te", "Rh", "Rh", "Rh", "Rh", "V", "V", "V", "V", "V", "V", "V", "V", "V", "V", "V", "V", "V", "V", "V", "V", "Rh", "V", "V", "Rh", "V", "Rh", "Rh", "V", "V", "V", "V", "Rh", "Rh", "Rh", "Rh", "V", "V", "V", "V", "V", "V", "V", "V", "V", "V", "V", "V", "V", "V", "V", "V", "V", "V", "V", "V", "Rh", "Rh", "Rh", "Rh", "V", "V", "V", "V", "Rh", "Rh", "Rh", "Rh", "V", "V", "V", "V", "V", "V", "V", "V", "V", "V", "V", "V"], "cartesian_positions_angstrom": [[-9.78, 4.823, -17.322], [-3.938, 0.811, -17.328], [-3.082, 4.779, -17.316], [-13.14, 1.611, -17.282], [-8.936, 2.424, -17.28], [-7.254, 4.027, -17.283], [-0.57, 3.999, -17.282], [-12.282, 5.599, -17.275], [-2.251, 2.4, -17.285], [-5.602, 5.585, -17.276], [-6.432, 1.623, -17.255], [-10.615, 0.849, -17.207], [-1.386, 0.018, -16.108], [-11.459, 3.202, -16.089], [-8.138, 0.083, -16.056], [-4.774, 3.195, -16.047], [-8.918, 4.017, -15.019], [-3.112, 1.505, -14.998], [-3.899, 5.517, -14.985], [-13.181, 4.866, -14.937], [-10.608, 5.554, -14.887], [-6.464, 4.826, -14.855], [-2.285, 4.01, -14.864], [-0.55, 2.413, -14.851], [-12.273, 0.857, -14.846], [-5.621, 0.836, -14.826], [-9.733, 1.673, -14.811], [-7.201, 2.415, -14.787], [-4.614, 3.243, -13.586], [-1.432, 6.301, -13.555], [-8.167, 6.246, -13.504], [-11.618, 3.358, -13.372], [-5.281, 5.502, -12.593], [-2.188, 2.404, -12.564], [-10.676, 0.386, -12.529], [-6.4, 1.708, -12.243], [-0.035, 5.178, -10.197], [-4.493, 4.976, -10.044], [-8.832, 4.943, -10.116], [-6.697, 3.272, -9.682], [-2.135, 3.439, -9.771], [-11.217, 3.556, -9.759], [-8.972, -0.085, -7.86], [-11.171, 1.477, -7.878], [-4.47, 0.024, -7.787], [-6.73, 1.37, -7.723], [-13.398, -0.02, -7.84], [-2.236, 1.47, -7.823], [-8.936, 4.912, -5.585], [-11.169, 3.188, -5.585], [-4.468, 4.912, -5.585], [-6.702, 3.188, -5.585], [-13.403, 4.912, -5.585], [-2.234, 3.188, -5.585], [-8.936, 0.0, -3.351], [-11.169, 1.464, -3.351], [-4.468, 0.0, -3.351], [-6.702, 1.464, -3.351], [-13.403, 0.0, -3.351], [-2.234, 1.464, -3.351], [-8.936, 4.912, -1.117], [-11.169, 3.188, -1.117], [-4.468, 4.912, -1.117], [-6.702, 3.188, -1.117], [-13.403, 4.912, -1.117], [-2.234, 3.188, -1.117], [-8.936, 0.0, 1.117], [-11.169, 1.464, 1.117], [-4.468, 0.0, 1.117], [-6.702, 1.464, 1.117], [-13.403, 0.0, 1.117], [-2.234, 1.464, 1.117], [-8.936, 4.912, 3.351], [-11.169, 3.188, 3.351], [-4.468, 4.912, 3.351], [-6.702, 3.188, 3.351], [-13.403, 4.912, 3.351], [-2.234, 3.188, 3.351], [-8.936, 0.0, 5.585], [-11.169, 1.464, 5.585], [-4.468, 0.0, 5.585], [-6.702, 1.464, 5.585], [-13.403, 0.0, 5.585], [-2.234, 1.464, 5.585], [-8.982, 4.906, 7.825], [-11.18, 3.151, 7.826], [-4.435, 4.874, 7.764], [-6.726, 3.227, 7.766], [-13.381, 4.928, 7.858], [-2.179, 3.176, 7.808], [-6.723, 1.347, 9.895], [-4.445, 0.026, 9.91], [-13.386, 0.033, 10.064], [-8.981, 6.334, 10.067], [-2.218, 1.466, 10.085], [-11.172, 1.512, 10.15], [-4.474, 4.684, 11.944], [-6.847, 3.125, 11.97], [-11.208, 3.382, 12.254], [-2.038, 3.245, 12.223], [-8.905, 4.959, 12.338], [0.0, 5.176, 12.427], [-8.187, 1.654, 14.243], [-5.07, 5.095, 14.39], [-4.832, 1.694, 14.914], [-11.445, 2.168, 15.065], [-0.781, 5.852, 15.089], [-7.969, 5.232, 15.102], [-1.794, 3.064, 15.168], [-5.988, 3.787, 16.409], [-2.742, 0.803, 16.467], [-9.513, 0.577, 16.508], [-12.951, 3.937, 16.526], [-8.632, 3.03, 16.558], [-6.964, 1.33, 16.605], [-10.392, 4.54, 16.631], [-12.011, 6.302, 16.637], [-3.388, 4.703, 16.689], [-5.254, 6.123, 16.716], [-0.26, 1.484, 16.774], [-7.797, 5.364, 17.675], [-4.457, 2.226, 17.7], [-1.076, 5.459, 17.726], [-11.151, 2.252, 17.781], [-6.952, 3.02, 18.873], [-8.633, 1.405, 18.902], [-3.583, 6.234, 18.919], [-10.309, 6.21, 18.938], [-11.974, 4.608, 18.951], [-2.745, 3.789, 18.929], [-5.283, 4.59, 18.934], [-1.93, 1.447, 18.96], [-9.461, 3.812, 18.984], [-0.26, 3.047, 19.006], [-6.12, 0.619, 19.004], [-12.808, 0.62, 19.044], [-4.448, 2.207, 20.136], [-1.085, 5.415, 20.16], [-11.136, 2.217, 20.178], [-7.789, 5.399, 20.138], [-2.76, 0.622, 21.345], [-12.805, 3.817, 21.369], [-9.455, 0.622, 21.345], [-6.115, 3.803, 21.328], [-1.921, 3.01, 21.384], [-11.97, 6.202, 21.397], [-8.623, 3.012, 21.358], [-5.273, 6.197, 21.362], [-3.583, 4.592, 21.317], [-0.241, 1.418, 21.401], [-10.289, 4.604, 21.37], [-6.948, 1.416, 21.365], [-4.436, 2.213, 22.533], [-1.08, 5.405, 22.545], [-11.13, 2.215, 22.552], [-7.783, 5.402, 22.535], [-0.234, 3.023, 23.779], [-10.284, 6.213, 23.774], [-6.939, 3.023, 23.763], [-3.59, 6.205, 23.757], [-1.923, 1.415, 23.765], [-11.971, 4.608, 23.784], [-8.623, 1.417, 23.774], [-5.276, 4.604, 23.75], [-2.763, 3.814, 23.758], [-12.808, 0.624, 23.794], [-9.458, 3.813, 23.77], [-6.11, 0.622, 23.771], [-4.436, 2.214, 24.981], [-1.082, 5.401, 24.998], [-11.129, 2.218, 25.011], [-7.782, 5.406, 24.999], [-2.757, 0.625, 26.165], [-12.807, 3.814, 26.19], [-9.457, 0.625, 26.2], [-6.106, 3.816, 26.177], [-1.924, 3.012, 26.16], [-11.972, 6.208, 26.197], [-8.62, 3.024, 26.173], [-5.281, 6.209, 26.182], [-3.594, 4.6, 26.166], [-0.239, 1.415, 26.19], [-10.291, 4.618, 26.179], [-6.937, 1.42, 26.188], [-4.437, 2.214, 27.373], [-1.089, 5.4, 27.375], [-11.128, 2.222, 27.384], [-7.779, 5.421, 27.396]]}, "structure_relaxed_in_r2scan": {"lattice_angstrom": [[0.0, 6.376, 0.0], [-13.403, 0.0, 0.0], [0.345, -0.981, 45.913]], "species": ["Rh", "V", "Rh", "Rh", "V", "V", "V", "V", "V", "V", "Rh", "V", "V", "V", "V", "V", "V", "Rh", "V", "Rh", "V", "Rh", "V", "V", "V", "V", "Rh", "V", "Rh", "Zn", "Zn", "Te", "Zn", "Te", "Te", "Te", "Te", "Te", "Te", "Cd", "Cd", "Cd", "Zn", "Te", "Zn", "Te", "Zn", "Te", "Te", "Cd", "Te", "Cd", "Te", "Cd", "Zn", "Te", "Zn", "Te", "Zn", "Te", "Te", "Cd", "Te", "Cd", "Te", "Cd", "Zn", "Te", "Zn", "Te", "Zn", "Te", "Te", "Cd", "Te", "Cd", "Te", "Cd", "Zn", "Te", "Zn", "Te", "Zn", "Te", "Te", "Cd", "Te", "Cd", "Te", "Cd", "Te", "Zn", "Zn", "Zn", "Te", "Te", "Te", "Cd", "Cd", "Cd", "Te", "Te", "Te", "Zn", "Te", "Te", "Zn", "Zn", "Te", "Rh", "Rh", "Rh", "Rh", "V", "V", "V", "V", "V", "V", "V", "V", "V", "V", "V", "V", "V", "V", "V", "V", "Rh", "V", "V", "Rh", "V", "Rh", "Rh", "V", "V", "V", "V", "Rh", "Rh", "Rh", "Rh", "V", "V", "V", "V", "V", "V", "V", "V", "V", "V", "V", "V", "V", "V", "V", "V", "V", "V", "V", "V", "Rh", "Rh", "Rh", "Rh", "V", "V", "V", "V", "Rh", "Rh", "Rh", "Rh", "V", "V", "V", "V", "V", "V", "V", "V", "V", "V", "V", "V"], "cartesian_positions_angstrom": [[-9.807, 4.815, -17.345], [-3.956, 0.813, -17.335], [-3.097, 4.792, -17.319], [-13.15, 1.611, -17.287], [-8.959, 2.416, -17.296], [-7.282, 4.006, -17.324], [-0.592, 4.003, -17.328], [-12.3, 5.588, -17.318], [-2.264, 2.397, -17.314], [-5.614, 5.576, -17.311], [-6.456, 1.597, -17.255], [-10.635, 0.838, -17.25], [-1.384, 0.052, -16.112], [-11.493, 3.205, -16.151], [-8.199, 0.064, -16.088], [-4.784, 3.177, -16.036], [-8.922, 4.011, -15.058], [-3.103, 1.539, -15.004], [-3.913, 5.528, -15.007], [-13.214, 4.868, -14.994], [-10.611, 5.563, -14.906], [-6.498, 4.805, -14.916], [-2.248, 4.031, -14.892], [-0.547, 2.419, -14.846], [-12.276, 0.852, -14.855], [-5.63, 0.785, -14.856], [-9.762, 1.711, -14.812], [-7.206, 2.418, -14.817], [-4.575, 3.353, -13.658], [-1.394, 6.31, -13.566], [-8.144, 6.304, -13.552], [-11.568, 3.388, -13.441], [-5.2, 5.578, -12.587], [-2.196, 2.391, -12.6], [-10.654, 0.404, -12.569], [-6.326, 1.726, -12.276], [-0.006, 5.146, -10.18], [-4.474, 4.986, -10.028], [-8.821, 4.928, -10.097], [-6.662, 3.267, -9.721], [-2.138, 3.431, -9.8], [-11.19, 3.548, -9.726], [-8.955, -0.088, -7.869], [-11.16, 1.464, -7.857], [-4.462, 0.025, -7.795], [-6.721, 1.382, -7.728], [-13.393, -0.027, -7.85], [-2.222, 1.472, -7.823], [-8.936, 4.912, -5.585], [-11.169, 3.188, -5.585], [-4.468, 4.912, -5.585], [-6.702, 3.188, -5.585], [-13.403, 4.912, -5.585], [-2.234, 3.188, -5.585], [-8.936, 0.0, -3.351], [-11.169, 1.464, -3.351], [-4.468, 0.0, -3.351], [-6.702, 1.464, -3.351], [-13.403, 0.0, -3.351], [-2.234, 1.464, -3.351], [-8.936, 4.912, -1.117], [-11.169, 3.188, -1.117], [-4.468, 4.912, -1.117], [-6.702, 3.188, -1.117], [-13.403, 4.912, -1.117], [-2.234, 3.188, -1.117], [-8.936, 0.0, 1.117], [-11.169, 1.464, 1.117], [-4.468, 0.0, 1.117], [-6.702, 1.464, 1.117], [-13.403, 0.0, 1.117], [-2.234, 1.464, 1.117], [-8.936, 4.912, 3.351], [-11.169, 3.188, 3.351], [-4.468, 4.912, 3.351], [-6.702, 3.188, 3.351], [-13.403, 4.912, 3.351], [-2.234, 3.188, 3.351], [-8.936, 0.0, 5.585], [-11.169, 1.464, 5.585], [-4.468, 0.0, 5.585], [-6.702, 1.464, 5.585], [-13.403, 0.0, 5.585], [-2.234, 1.464, 5.585], [-8.982, 4.9, 7.806], [-11.188, 3.149, 7.844], [-4.435, 4.88, 7.766], [-6.722, 3.229, 7.786], [-13.393, 4.92, 7.838], [-2.196, 3.16, 7.845], [-6.728, 1.333, 9.89], [-4.441, 0.018, 9.941], [-13.391, 0.01, 10.06], [-8.996, 6.327, 10.06], [-2.215, 1.467, 10.125], [-11.178, 1.51, 10.148], [-4.489, 4.666, 11.955], [-6.831, 3.095, 11.99], [-11.23, 3.358, 12.305], [-2.043, 3.254, 12.299], [-8.906, 4.925, 12.3], [0.0, 5.173, 12.408], [-8.226, 1.665, 14.229], [-5.023, 5.032, 14.428], [-4.83, 1.644, 14.914], [-11.551, 2.031, 15.022], [-0.811, 5.821, 15.071], [-8.021, 5.226, 15.046], [-1.806, 3.109, 15.222], [-6.102, 3.833, 16.448], [-2.732, 0.765, 16.497], [-9.577, 0.587, 16.416], [-12.894, 3.894, 16.498], [-8.632, 3.049, 16.566], [-7.004, 1.368, 16.58], [-10.385, 4.552, 16.652], [-12.014, 6.23, 16.649], [-3.348, 4.821, 16.696], [-5.295, 6.102, 16.698], [-0.268, 1.434, 16.787], [-7.825, 5.439, 17.619], [-4.438, 2.255, 17.659], [-1.045, 5.409, 17.707], [-11.127, 2.246, 17.723], [-6.948, 3.025, 18.893], [-8.623, 1.414, 18.904], [-3.606, 6.258, 18.95], [-10.303, 6.219, 18.931], [-11.983, 4.615, 18.959], [-2.735, 3.822, 18.958], [-5.261, 4.601, 18.942], [-1.938, 1.451, 18.965], [-9.451, 3.819, 18.959], [-0.252, 3.042, 18.997], [-6.115, 0.636, 18.958], [-12.798, 0.632, 19.027], [-4.44, 2.226, 20.146], [-1.079, 5.435, 20.18], [-11.132, 2.225, 20.178], [-7.778, 5.4, 20.116], [-2.758, 0.632, 21.369], [-12.81, 3.822, 21.38], [-9.448, 0.625, 21.35], [-6.104, 3.811, 21.348], [-1.922, 3.024, 21.375], [-11.962, 6.211, 21.379], [-8.618, 3.024, 21.35], [-5.283, 6.217, 21.349], [-3.583, 4.603, 21.347], [-0.238, 1.423, 21.389], [-10.284, 4.606, 21.353], [-6.943, 1.422, 21.351], [-4.428, 2.22, 22.562], [-1.082, 5.413, 22.564], [-11.131, 2.223, 22.555], [-7.774, 5.413, 22.539], [-0.243, 3.026, 23.786], [-10.289, 6.222, 23.781], [-6.944, 3.03, 23.772], [-3.597, 6.214, 23.776], [-1.924, 1.413, 23.775], [-11.968, 4.603, 23.785], [-8.62, 1.418, 23.775], [-5.275, 4.602, 23.768], [-2.759, 3.816, 23.779], [-12.806, 0.626, 23.798], [-9.454, 3.823, 23.771], [-6.108, 0.632, 23.784], [-4.433, 2.22, 24.998], [-1.084, 5.414, 24.991], [-11.127, 2.23, 24.992], [-7.778, 5.408, 24.984], [-2.765, 0.621, 26.182], [-12.814, 3.818, 26.186], [-9.452, 0.634, 26.19], [-6.104, 3.816, 26.181], [-1.922, 3.018, 26.196], [-11.975, 6.212, 26.217], [-8.619, 3.034, 26.204], [-5.278, 6.213, 26.213], [-3.594, 4.596, 26.195], [-0.24, 1.41, 26.217], [-10.293, 4.62, 26.2], [-6.939, 1.415, 26.218], [-4.43, 2.22, 27.42], [-1.08, 5.407, 27.379], [-11.127, 2.221, 27.36], [-7.78, 5.422, 27.384]]}}], "notes_on_the_results": {"notes": ["the search could add or remove atoms at the chemical potentials given, as if from a reservoir, and the interface energy includes what that gained; had the two crystals been their only source, with pure elements left over or the alloy's proportions shifted, the same cells would give 1.84 J/m², or less if those elements reacted in turn"]}, "run_times": ["structure search with the learned potential PET-MAD, 3 runs (115 to 188 atoms): 689 to 1,236 s each on 16 vCPUs (AMD EPYC).", "r²SCAN relaxation in our DFT code (188 atoms): 267 s on 60 vCPUs (Intel Xeon).", "r²SCAN single point in our DFT code (188 atoms): 718 s on 60 vCPUs (Intel Xeon)."]}